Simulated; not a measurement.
{"formula": "Ba4AlSi3", "space_group": "Pmm2", "property": "magnetic moments under pressure", "method": {"name": "r²SCAN, from cells of slightly less and more volume with the shape and atoms relaxed, at 0 K", "program": "dft", "known_error": "In our tests of r²SCAN on three strongly magnetic metals, the net moment's fall with pressure was within 12% of the measured one in two of them, but three times too small in YFe₂, and in 29 crystals whose d ln m/d ln V was 1 or more, another meta-GGA found no magnetic order in half, and typically differed by a factor of two in the rest."}, "caution": "The crystal's structure or ground state is in some doubt; see the notes after the results.", "structure": {"cell": {"a": 4.244, "b": 5.069, "c": 12.359}, "sites": [["Ba", "1a", 0, 0, 0], ["Ba", "1b", 0, 0.5, 0.4823], ["Ba", "1c", 0.5, 0, 0.2677], ["Ba", "1d", 0.5, 0.5, 0.7732], ["Al", "1a", 0, 0, 0.6812], ["Si", "1b", 0, 0.5, 0.1891], ["Si", "1c", 0.5, 0, 0.5655], ["Si", "1d", 0.5, 0.5, 0.0777]], "relaxed_in": "r²SCAN", "starting_structure": "a calculated one from the Alexandria database"}, "values": {"log_moment_slope_with_log_volume": -1.07, "hydrostatic_bulk_modulus_GPa": 30.7}, "ground_state": {"method": "r²SCAN", "program": "dft", "energy_above_hull_meV_per_atom": 26, "magnetic_order": "ferromagnetic", "kind_of_order_is_decided_in_this_method": false}, "notes_on_the_results": {"notes": ["With 2% less and more volume (steps of 0.02 in ln V), and the shape and atoms relaxed, in the same magnetic order, the pressure changes by +0.64 and −0.58 GPa, which is a bulk modulus of 30.7 GPa. Each 1% of volume changes a by 0.29%, b by 0.24% and c by 0.48%.", "The integral of the spin density's size, which is 0.10 μB per atom, changes by +1.77% when squeezed and by −2.52% when stretched, so d ln m/d ln V is −1.07. The net moment changes by +0.014 and −0.019 μB per formula unit.", "The remaining notes are on the crystal's structure and ground state.", "The magnetic order is undecided, since no order with opposed spins was tried. DFT often gives a metal weak moments that the real one lacks, so this one's may not be real."]}, "run_times": {"this_property": ["r²SCAN relaxation in a fixed cell, 8 runs (8 atoms, 336 k-points, spin-polarised): from 23 s (3 steps) to 51 s (5 steps) on 16 vCPUs (AMD EPYC), summing to 4.9 min."]}}